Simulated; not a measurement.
{"formula": "YHfRu2", "space_group": "P4/mmm", "property": "relaxed structure and formation energy", "method": {"name": "r²SCAN", "program": "dft", "known_error": "On alloys and other crystals with few anions or none in our tests, it missed measured formation enthalpies by 0.05 eV per atom and volumes by 1.5% on average. Its competing phases and elements may have used any of our builds. Put on one zero, their energies agreed within 0.13 meV per atom in nine of ten, but about one magnetic run in fifty ended in another state."}, "notes": ["A learned potential took the relaxation's first steps, and DFT finished it. No distortion of lower symmetry was looked for, except any that an order of spins or orbitals brings, so the crystal may be unstable against one.", "The values with spin–orbit coupling rest on a further run, with no atom moved. All the others leave it out.", "The hull is built from a list of measured and predicted phases of these elements, in the same method. Most of those were relaxed by a learned potential and then loosely by DFT, which in a few left the potential's cell as it was.", "In our tests the cohesive energies of 22 transition metals missed by 0.4 eV per atom on average, and a compound carries its elements' errors in proportion.", "The states at the Fermi level are averaged over about 0.1 eV.", "The formation energy is relative to hcp Y (ferromagnetic in r²SCAN, unlike the real metal; the moments lower that metal by about 40 meV per Y atom), hcp Hf and hcp Ru."], "structure": {"cell": {"a": 4.68, "c": 3.29}, "sites": [["Y", "1a", 0, 0, 0], ["Hf", "1c", 0.5, 0.5, 0], ["Ru", "2e", 0, 0.5, 0.5]], "relaxed_in": "r²SCAN", "before_relaxation": {"source": "a calculated one from the Alexandria database", "space_group": "P4/mmm", "cell": {"a": 4.7, "c": 3.308}, "sites": [["Y", "1a", 0, 0, 0], ["Hf", "1c", 0.5, 0.5, 0], ["Ru", "2e", 0, 0.5, 0.5]]}}, "values": {"formation_energy_eV_per_atom": -0.544, "energy_above_hull_meV_per_atom": 60, "cohesive_energy_eV_per_atom": 6.31, "band_gap_eV": 0.0, "states_at_fermi_level_per_eV_per_atom": 0.37, "unenhanced_sommerfeld_coefficient_mJ_per_K2_per_mol_of_atoms": 0.88, "density_g_per_cm3": 10.82, "volume_Å3_per_atom": 18.02, "magnetic_order": "none", "formation_energy_with_spin_orbit_eV_per_atom": -0.546, "band_gap_with_spin_orbit_eV": 0.0, "states_at_fermi_level_with_spin_orbit_per_eV_per_atom": 0.38, "dimensions_of_bonding": 3, "is_polar": false, "nearest_neighbours_Å": {"Hf–Ru": 2.86, "Y–Ru": 2.86}, "neighbours": {"Y": "8 Ru at 2.86 Å, 2 Y at 3.29 Å and 4 Hf at 3.31 Å", "Hf": "8 Ru at 2.86 Å, 2 Hf at 3.29 Å and 4 Y at 3.31 Å", "Ru": "4 Y at 2.86 Å, 4 Hf at 2.86 Å and 6 Ru (2 at 3.29 and 4 at 3.31 Å)"}, "lowest_mixture_of_other_formulas": [{"formula": "YHf2Ru3", "space_group": "P4/mmm", "share_of_atoms": 0.75, "formation_energy_eV_per_atom": -0.698, "structure_is_from": "Alexandria"}, {"formula": "Y3Ru2", "space_group": "I4/mmm", "share_of_atoms": 0.156, "formation_energy_eV_per_atom": -0.331, "structure_is_by_analogy": true}, {"formula": "YRu2", "space_group": "P6_3/mmc", "share_of_atoms": 0.094, "formation_energy_eV_per_atom": -0.314, "structure_is_from": "the Materials Project"}], "energy_above_that_mixture_meV_per_atom": 60}, "notes_on_the_results": {"notes": ["Another structure of this formula, one from Alexandria in space group P4/mmm too but with its atoms arranged differently, lies 54 meV per atom below the crystal. That structure has a formation energy of −0.598 eV per atom and 18.1 Å³ per atom, and is listed with 4 atoms in its primitive cell. On its own mesh of k-points, that structure's gap is zero in r²SCAN.", "No lower state came from starting with parallel spins."]}, "run_times": {"relaxation_and_ground_state": ["The learned potential PET-MAD, first guess at the structure, which DFT may not use (4 atoms): 7 s on 4 vCPUs (AMD EPYC).", "r²SCAN single point, 4 runs (4 atoms): from 7 s (175 k-points, spin-polarised) to 10 s (432 k-points, spin-polarised, light settings) on 4 vCPUs (Intel Xeon), summing to 35 s.", "r²SCAN relaxation (4 atoms, 504 k-points, 5 steps): 10 s on 4 vCPUs (Intel Xeon).", "r²SCAN relaxation (4 atoms, 2,744 k-points, 4 steps): 20 s on 16 vCPUs (Intel Xeon).", "r²SCAN single point with band energies (4 atoms, 588 k-points, bands at 284 k-points): 13 s on 4 vCPUs (Intel Xeon).", "r²SCAN single point with density of states (4 atoms, 2,000 k-points): 37 s on 4 vCPUs (Intel Xeon).", "r²SCAN+SOC single point with density of states (4 atoms, 2,000 k-points): 22 s on 16 vCPUs (Intel Xeon).", "Together these used 18 vCPU-minutes."]}}